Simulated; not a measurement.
{"formula": "Li3Ta12O31", "space_group": "Pm", "property": "orbital make-up of the electronic states", "method": {"name": "r²SCAN, with Löwdin's projections of the states", "program": "our DFT code", "known_error": "In our tests on 61 crystals, our DFT code and VASP agreed within 0.05 eV on a centre and 1 point on a share nine times in ten, but another choice of orbitals often changes a share by 10 to 60% of itself, and typically moves a centre by 0.1 eV, or by 0.3 for an early metal's d and 0.7 for a metal's p."}, "notes": ["Our DFT code projects the states on free atoms' orbitals, made orthogonal by Löwdin's method, and our own script averages over energy, so counts and shares are approximate.", "A shell's centre is the mean energy of the middle 80% of its filled states, over all its element's atoms, and its marks are the means around their 10% and 90% points. Its count includes its share of the bonds, so a formally empty shell has one too.", "What a shell has below the lowest energy that is counted, as in the 2s bands of N, O and F, is left out, so its count can be short.", "Energies are from the Fermi level, and states are counted down to −12 eV. A shell may have gaps between its marks, so its centre is a mean and needn't be a level. Weight in a distant band can pull a mark far out, and the centre too.", "Densities of states are of both spins, and are converged to about 5%, except beside narrow peaks and in dips. Those at the Fermi level are averaged over about 0.1 eV, so beside a steep edge they take in its tail.", "The rest of the states lies in shells that aren't named, such as most elements' outer s, or in no orbital, as between the atoms. Most metals' empty p shells aren't projected on, so their neighbours' counts and shares take in part of that weight.", "These states are calculated without spin–orbit coupling, which would split Ta 5d."], "structure": {"cell": {"a": 8.974, "b": 3.874, "c": 16.893, "beta": 90.07}, "sites": [["Li", "1a", 0, 0, 0], ["Li", "1a", 0.0017, 0, 0.2299], ["Li", "1a", 0.3082, 0, 0.5029], ["Ta", "1b", 0.112, 0.5, 0.1146], ["Ta", "1b", 0.2027, 0.5, 0.6176], ["Ta", "1b", 0.3413, 0.5, 0.3054], ["Ta", "1b", 0.3431, 0.5, 0.923], ["Ta", "1b", 0.4766, 0.5, 0.114], ["Ta", "1b", 0.5514, 0.5, 0.4946], ["Ta", "1b", 0.5537, 0.5, 0.7327], ["Ta", "1b", 0.7576, 0.5, 0.2346], ["Ta", "1b", 0.758, 0.5, 0.9953], ["Ta", "1b", 0.8398, 0.5, 0.6141], ["Ta", "1b", 0.9689, 0.5, 0.4246], ["Ta", "1b", 0.9702, 0.5, 0.8072], ["O", "1a", 0.0947, 0, 0.1143], ["O", "1a", 0.2092, 0, 0.608], ["O", "1a", 0.3278, 0, 0.2984], ["O", "1a", 0.3429, 0, 0.9258], ["O", "1a", 0.4712, 0, 0.1133], ["O", "1a", 0.5323, 0, 0.4998], ["O", "1a", 0.7827, 0, 0.2303], ["O", "1a", 0.7823, 0, 0.9997], ["O", "1a", 0.8377, 0, 0.617], ["O", "1a", 0.9776, 0, 0.8023], ["O", "1a", 0.9833, 0, 0.4286], ["O", "1b", 0.0241, 0.5, 0.5416], ["O", "1b", 0.0274, 0.5, 0.6896], ["O", "1b", 0.1527, 0.5, 0.8701], ["O", "1b", 0.1561, 0.5, 0.3647], ["O", "1b", 0.2864, 0.5, 0.0391], ["O", "1b", 0.288, 0.5, 0.1869], ["O", "1b", 0.3352, 0.5, 0.5256], ["O", "1b", 0.353, 0.5, 0.6976], ["O", "1b", 0.4891, 0.5, 0.3865], ["O", "1b", 0.4933, 0.5, 0.8381], ["O", "1b", 0.5423, 0.5, 0.2338], ["O", "1b", 0.5428, 0.5, 0.9943], ["O", "1b", 0.6065, 0.5, 0.6163], ["O", "1b", 0.7055, 0.5, 0.1148], ["O", "1b", 0.7687, 0.5, 0.7346], ["O", "1b", 0.7693, 0.5, 0.4962], ["O", "1b", 0.8216, 0.5, 0.3426], ["O", "1b", 0.8211, 0.5, 0.8874], ["O", "1b", 0.9788, 0.5, 0.0252], ["O", "1b", 0.9794, 0.5, 0.204]], "relaxed_in": "r²SCAN", "starting_structure": "a calculated one from the Alexandria database"}, "values": {"filled_shells": {"Ta 5d": {"electrons_per_atom": 2.3, "centre_eV": -5.26, "lower_mark_eV": -7.0, "upper_mark_eV": -3.0}, "O 2p": {"electrons_per_atom": 4.9, "centre_eV": -4.0, "lower_mark_eV": -6.6, "upper_mark_eV": -2.1}}, "states_at_the_fermi_level_per_eV_per_atom": 0.009, "mean_states_per_eV_per_atom_in_ranges_from_the_fermi_level": {"−1.5 to 0 eV": 0.047, "−0.3 to 0 eV": 0.01, "0 to 0.3 eV": 0.009, "0 to 1.5 eV": 0.008}, "shares_at_the_fermi_level_percent": {"Ta 5d": 62, "O 2p": 4, "the rest": 34}, "states_at_the_fermi_level_per_eV_per_atom_of_its_element": {"Ta 5d": 0.022, "O 2p": 0.001}}, "ground_state": {"method": "r²SCAN", "program": "our DFT code", "energy_above_hull_meV_per_atom": 61, "magnetic_order": "none"}, "notes_on_the_results": {"notes": ["Within 1.5 eV of the Fermi level the density of states, per eV and atom and averaged over about 0.1 eV, is highest (0.25) at the lower end of that range. Within 1.5 eV of the Fermi level it is lowest (0.007) at +1.35 eV."]}, "run_times": {"this_property": ["Our DFT code, r²SCAN single point with density of states (46 atoms, 108 k-points, 544-point k-mesh for the density of states): 8.2 min on 16 vCPUs (AMD EPYC)."]}}